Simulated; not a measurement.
{"formula": "La2PdAu2", "space_group": "C2/m", "property": "optical response and colour of a metal", "method": {"name": "r²SCAN", "program": "dft", "known_error": "In our tests on 21 metals, its reflectance near 633 nm missed the measured one by 4 percentage points in the median, but by 19 to 28 in copper, TiN and AuAl₂, and in an earlier test by 38 in VN."}, "notes": ["The spectrum is that of independent particles, without local fields or spin–orbit coupling. The free electrons' damping isn't calculated, but taken as 0.1 eV. The transitions between bands are smeared by 0.1 eV, and their lifetimes, which would smooth peaks and dips, are left out.", "A reflectance is a flat surface's at normal incidence, and the colour is that of its mirror reflection in daylight. They and ε are means over polarisations. The film is free-standing and has that mean ε, and the sunlight is AM1.5G. The sphere is far smaller than the wavelength, and a value for a range is a mean over photon energy.", "r²SCAN puts the filled d bands of Au too high, so any transitions from them begin too low, in a true metal by some tenths of an eV. r²SCAN misplaces the f levels of La, so the transitions from or to them are unreliable.", "The lowest plasmon is taken as the first energy at which ε₁ rises through zero with an ε₂ under 2, or under 5 if that zero is sharp. The strongest peak of energy loss can lie far higher. Over 8 eV ε₁ often grazes zero, so the plasmon can be many eV wide, and another zero could have counted. Its energy hasn't been tested against measurement."], "structure": {"cell": {"a": 11.122, "b": 4.18, "c": 11.8, "beta": 113.5}, "sites": [["La", "4i", 0.0314, 0, 0.3493], ["La", "4i", 0.1856, 0, 0.1139], ["Pd", "4i", 0.2948, 0, 0.6919], ["Au", "4i", 0.3617, 0, 0.4321], ["Au", "4i", 0.4601, 0, 0.1098]], "relaxed_in": "r²SCAN", "starting_structure": "a calculated one from the Open Quantum Materials Database"}, "values": {"unscreened_plasma_energy_of_free_electrons_eV": 3.13, "least_unscreened_plasma_energy_over_polarisations_eV": 2.48, "polarisation_of_plasmon_and_onset": "in the direction in which the crystal conducts best", "lowest_plasmon_eV": 11.44, "interband_onset_eV": null, "reflectance_percent": {"450 nm": 38, "550 nm": 45, "633 nm": 54, "650 nm": 56}, "permittivity_at_633_nm": {"ε1": -4.7, "ε2": 12}, "interband_ε2": {"0.5 eV": 75, "0.75 eV": 52, "1 eV": 35, "1.25 eV": 25, "1.5 eV": 20, "2 eV": 11, "3 eV": 10, "5 eV": 6.6}, "plasmonic_quality_−ε1/ε2_at_633_nm": 0.41, "colour_CIELAB": {"L*": 73, "a*": 7, "b*": 9, "C*": 11}, "sunlight_absorbed_by_an_opaque_piece_percent": 42, "daylight_through_a_10_nm_film_percent": 42, "width_of_hyperbolic_range_eV": 0.0, "absorption_of_a_small_sphere_in_water_um2_per_um3": {"400 to 700 nm": 23, "700 to 1350 nm": 6.2}, "mean_interband_ε2_from_800_to_2500_nm": 39}, "ground_state": {"method": "r²SCAN", "program": "dft", "energy_above_hull_meV_per_atom": 0, "magnetic_order": "none"}, "notes_on_the_results": {"notes": ["The free electrons' plasma energy is 3.13 eV (3.7 along b, 3.0 nearly perpendicular to the ab plane and 2.5 at 6° from a). The plasmon is given for light polarised in the direction in which the crystal conducts best. That polarisation's ε₁ first rises through zero at 2.56 eV, but with an ε₂ of 9.7 that is too damped to count as a plasmon. The lowest zero that is sharp, or has little loss, is the plasmon at 11.44 eV.", "For light polarised in the direction in which the crystal conducts best, the ε₂ of the transitions between bands is already over 1 at 0.3 eV, the lowest energy that is looked at, so no onset is given. A clear window, in which it stays under 1 just above the plasmon, is looked for only where the plasmon lies under 5 eV.", "At 633 nm, by axis, ε is −6.1 + 11i at 8° from a, −5.9 + 14i along b and −2.0 + 8.7i nearly perpendicular to the ab plane. Depending on the polarisation, the reflectance runs from 46 to 58%, a contrast of 13 points by the unrounded values.", "The absorption of a small sphere of it in water has no strong, clear peak between 0.5 and 5 eV, but rises to 62 μm² per μm³ by 5 eV. The sphere's plasmon needs ε₁ near −3.5 and a small ε₂.", "From 4.18 eV to 5.96 eV, ε₁ is negative for one polarisation and positive for another, and that is the widest of several such stretches. But to count as hyperbolic it has to be larger in size than ε₂ in both, and no such range is 0.05 eV wide. Within that stretch it comes nearest at 4.44 eV, where ε is −1.6 + 8.1i at 23° from c and 0.87 + 6.5i along b."]}, "run_times": {"this_property": ["r²SCAN single point with independent-particle optics (10 atoms, 288 k-points, 144-point k-mesh for the optics, 208 bands, k·p interpolation between the k-points): 66 s on 16 vCPUs (AMD EPYC)."]}}